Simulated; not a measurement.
{"formula": "C12H6N4O2Zn", "space_group": "Pc", "property": "Seebeck coefficient against doping and temperature", "of": {"carriers": "holes"}, "method": {"name": "Boltzmann equation at a constant relaxation time, on r²SCAN's bands with spin–orbit coupling and without rVV10", "program": "The DFT code and BoltzTraP2 26.3.1", "known_error": "In our only tests with gaps over 1 eV in r²SCAN, on three oxides and TiCoSb, whose gaps reach 2.2 eV, it fell short of all 14 measured coefficients, typically by a third. Our checks add no k-points between the lines that a note describes, so a value can occasionally be off by several times what they show, above all where many bands cross near an edge, as in a supercell."}, "notes": ["Each mass is that of one parabolic band with as many holes and the same conductivity or Seebeck coefficient.", "While one sign of carrier conducts, the coefficient depends on how the relaxation time changes with energy, and not on its length. The second set of values has scattering in proportion to the density of states, which in doped crystals missed measurements by more, nearly always falling short, and sometimes had the wrong sign.", "The highest power factor is sought among the dopings of 10¹⁷ to 10²¹ per cm³ that give the coefficient the carriers' own sign, and leave the Fermi level within 0.5 eV of the gap.", "Doping only moves the Fermi level in the static crystal's bands, which is crude at 10²¹ per cm³. Phonon drag and polarons are left out, and whether the crystal can be so doped or so heated isn't calculated.", "The remaining notes are on the crystal's structure and ground state.", "The gap in r²SCAN+rVV10 is typically 20 to 30% too narrow, by our tests."], "caution": "Some of these results are doubtful; see the notes after them.", "values": {"net_doping_per_cm3": [1e+18, 1e+19, 1e+20, 1e+21], "seebeck_coefficient_microvolt_per_K": {"300 K": [593, 395, 200, 43], "600 K": [660, 462, 264, 82], "900 K": [696, 498, 300, 108]}, "seebeck_coefficient_with_scattering_by_density_of_states_microvolt_per_K": {"300 K": [571, 373, 183, 18], "600 K": [636, 438, 241, 55], "900 K": [672, 473, 275, 85]}, "seebeck_coefficient_by_axis_microvolt_per_K": {"best conducting": {"300 K": [596, 398, 203, 52], "600 K": [668, 469, 272, 94], "900 K": [706, 508, 310, 119]}, "second": {"300 K": [590, 392, 196, 23], "600 K": [647, 448, 250, 50], "900 K": [674, 476, 276, 74]}, "third": {"300 K": [506, 307, 108, 46], "600 K": [574, 375, 179, 74], "900 K": [628, 429, 234, 84]}}, "conductivity_over_relaxation_time_1e18_per_ohm_m_s": {"300 K": [0.013, 0.13, 1.3, 10], "600 K": [0.012, 0.12, 1.2, 9.5], "900 K": [0.01, 0.1, 1.0, 8.5]}, "conductivity_over_relaxation_time_by_axis_1e18_per_ohm_m_s": {"best conducting": {"300 K": [0.025, 0.25, 2.5, 22], "600 K": [0.023, 0.23, 2.3, 21], "900 K": [0.022, 0.22, 2.1, 19]}, "second": {"300 K": [0.014, 0.14, 1.3, 9.3], "600 K": [0.012, 0.12, 1.1, 7.7], "900 K": [0.0094, 0.093, 0.91, 6.4]}, "third": {"300 K": [0.00067, 0.0065, 0.047, 0.056], "600 K": [0.00029, 0.0029, 0.024, 0.083], "900 K": [0.00018, 0.0017, 0.016, 0.083]}}, "fermi_level_below_the_valence_band_top_eV": {"300 K": [-0.12, -0.06, 0.01, 0.16], "600 K": [-0.29, -0.17, -0.04, 0.15], "900 K": [-0.47, -0.3, -0.11, 0.13]}, "conductivity_mass_in_electron_masses": {"300 K": [2.1, 2.1, 2.2, 2.7], "600 K": [2.4, 2.4, 2.4, 3.0], "900 K": [2.7, 2.7, 2.8, 3.3]}, "seebeck_mass_in_electron_masses": {"300 K": [2.2, 2.1, 2.1, 1.4], "600 K": [1.8, 1.8, 1.8, 1.4], "900 K": [1.6, 1.6, 1.6, 1.3]}, "highest_power_factor_over_relaxation_time_1e10_W_per_m_K2_s": {"300 K": 5.4, "600 K": 9.9, "900 K": 13}, "doping_at_that_power_factor_per_cm3": {"300 K": 2e+20, "600 K": 3e+20, "900 K": 4e+20}, "seebeck_coefficient_at_that_power_factor_microvolt_per_K": {"300 K": 166, "600 K": 175, "900 K": 180}, "gap_of_these_bands_eV": 2.48}, "structure": {"cell": {"a": 4.766, "b": 10.628, "c": 10.413, "beta": 100.11}, "sites": [["Zn", "2a", -0.0048, 0.1453, -0.0009], ["C", "2a", 0.0223, 0.041, 0.7297], ["C", "2a", 0.0879, 0.7317, 0.2223], ["C", "2a", 0.1439, 0.5015, 0.2208], ["C", "2a", 0.1538, 0.1503, 0.6805], ["C", "2a", 0.2046, 0.3774, 0.6764], ["C", "2a", 0.2509, 0.3965, 0.1707], ["C", "2a", 0.3404, 0.1382, 0.5892], ["C", "2a", 0.3864, 0.6348, 0.0817], ["C", "2a", 0.4247, 0.4079, 0.0743], ["C", "2a", 0.4509, 0.2434, 0.5403], ["C", "2a", 0.4966, 0.475, 0.5332], ["C", "2a", 0.5352, 0.2932, 0.0195], ["O", "2a", 0.398, 0.1908, 0.0115], ["O", "2a", 0.7757, 0.301, 0.9837], ["N", "2a", 0.8126, 0.0776, 0.3524], ["N", "2a", 0.83, 0.1407, 0.2488], ["N", "2a", 0.9311, 0.0364, 0.8442], ["N", "2a", 0.9605, 0.0691, 0.1692], ["H", "2a", 0.0107, 0.4934, 0.2949], ["H", "2a", 0.2059, 0.3041, 0.2061], ["H", "2a", 0.3986, 0.0457, 0.5583], ["H", "2a", 0.5924, 0.233, 0.4701], ["H", "2a", 0.6355, 0.4672, 0.4616], ["H", "2a", 0.9368, 0.2796, 0.788]], "relaxed_in": "r²SCAN+rVV10", "starting_structure": "a measured one from the Crystallography Open Database"}, "ground_state": {"method": "r²SCAN+rVV10", "program": "dft", "energy_above_hull_meV_per_atom": 232, "magnetic_order": "none"}, "notes_on_the_results": {"notes": ["The bands have a gap of 2.48 eV, against a gap of 2.48 eV without spin–orbit coupling.", "Within 0.3 eV of their top, the valence bands have maxima at the zone-boundary point k = (0.5, 0, 0) (one valley). Here k is in the reciprocal axes of the conventional cell. Valleys with a barrier of under 15 meV between them count as one. Where two bands cross, the interpolation can make the crossing look like a valley.", "The sums count the calculated bands' states within 1.2 eV of the band edges, with BoltzTraP2's limit on the Fermi function's argument (fd._FD_XMAX) set to 60. For the second set, our script finds the mean squared velocity at each energy in bins of 0.005 meV, on up to eight randomly shifted k-meshes.", "BoltzTraP2 interpolated the bands from 224 k-points that symmetry leaves distinct, and misses further points near the edges by about 2 meV. The crystal's lattice planes lie up to 10.6 Å apart, so each k-point near a band edge was put on a line of 12 across the zone, at right angles to those planes. As a check, the sums were repeated with lines of half as many, and with a Fourier series that is smoother from one line to the next, each time with other random shifts. That changes the given tables of Seebeck coefficients and conductivities by 4% or less, with a coefficient's size taken as at least 86 μV/K and at most 500.", "The values without an axis are for grains of all orientations side by side. In so low a symmetry the axes are the conductivity's principal ones, which are found anew at each doping and temperature. It can conduct under 5% as well along the third as it does at best, so the coefficient there is of little use."]}, "run_times": {"this_property": ["r²SCAN single point, 2 runs (50 atoms): 14 s (20 k-points) and 35 s (84 k-points) on 16 vCPUs (AMD EPYC).", "r²SCAN single point with band energies, 2 runs (50 atoms, 20 k-points): 26 s (bands at 50 k-points) and 32 s (bands at 67 k-points) on 16 vCPUs (AMD EPYC).", "r²SCAN+SOC single point with band energies, 2 runs (50 atoms, 20 k-points): 70 s (bands at 99 k-points) and 2.2 min (bands at 30 k-points) on 16 vCPUs.", "r²SCAN+SOC single point with band energies (50 atoms, 20 k-points, bands at 137 k-points): 4.6 min on 16 vCPUs (Intel Xeon).", "BoltzTraP2, band interpolation and Boltzmann transport, 3 runs (50 atoms, 8 bands): from 7 s to 11 s (both of those: 224 irreducible k-points) on 4 vCPUs (AMD EPYC), summing to 26 s.", "BoltzTraP2, band interpolation and search for valleys (50 atoms, 8 bands, 93 irreducible k-points): 1 s on 4 vCPUs (AMD EPYC).", "Together these used 2.6 vCPU-hours."]}}